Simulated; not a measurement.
{"formula": "Cu2ScGaO4", "space_group": "P-3m1", "property": "band gap under pressure", "method": {"name": "r²SCAN, from cells of slightly less and more volume with the shape and atoms relaxed, at 0 K", "program": "dft", "known_error": "In our tests of r²SCAN on nine mostly stiff crystals without moments, the gap's dE/d ln V was on average 1.0 eV from the measured one and its dE/dP 7 meV per GPa, though a soft crystal's error per GPa can be many times that."}, "notes": ["The remaining notes are on the crystal's structure and ground state.", "r²SCAN binds monovalent Cu in oxides too weakly against divalent Cu and the metal, by about 0.1 eV for each Cu atom in our test against measurement. So it makes Cu₂O unstable against CuO and Cu, though the real one is stable.", "r²SCAN puts Cu's and Ag's filled d levels too high, so such a compound's gap is typically 0.8 to 1.5 eV too narrow, and can close."], "values": {"gap_slope_with_pressure_meV_per_GPa": 33.3, "gap_slope_with_log_volume_eV": -5.0, "least_direct_gap_slope_with_log_volume_eV": -6.07, "hydrostatic_bulk_modulus_GPa": 150}, "structure": {"cell": {"a": 3.092, "c": 11.411}, "sites": [["Cu", "2d", "1/3", "2/3", 0.2538], ["Sc", "1a", 0, 0, 0], ["Ga", "1b", 0, 0, 0.5], ["O", "2d", "1/3", "2/3", 0.0937], ["O", "2d", "1/3", "2/3", 0.4154]], "relaxed_in": "r²SCAN", "starting_structure": "a calculated one from the Open Quantum Materials Database"}, "ground_state": {"method": "r²SCAN", "program": "dft", "energy_above_hull_meV_per_atom": 38, "band_gap_eV": 1.39, "magnetic_order": "none"}, "notes_on_the_results": {"notes": ["With 2% less and more volume (steps of 0.02 in ln V), and the shape and atoms relaxed, the pressure changes by +3.12 and −2.88 GPa, which is a bulk modulus of 150 GPa. Each 1% of volume changes a by 0.44% and c by 0.12%.", "The r²SCAN gap changes by +98 meV when squeezed and by −102 meV when stretched, so dE/d ln V is −5.00 eV and dE/dP is 33.3 meV per GPa.", "The least direct gap changes by +120 meV when squeezed and by −122 meV when stretched, so its dE/d ln V is −6.07 eV and its dE/dP is 40.4 meV per GPa."]}, "run_times": {"this_property": ["r²SCAN relaxation in a fixed cell, 5 runs (8 atoms, 576 k-points): from 7 s (2 steps) to 12 s (3 steps) on 16 vCPUs (AMD EPYC), summing to 46 s.", "r²SCAN single point with band energies, 3 runs (8 atoms, bands at 52 k-points): from 8 s (128 k-points) to 9 s (144 k-points) on 4 vCPUs (AMD EPYC), summing to 25 s.", "Together these used 14 vCPU-minutes."]}}